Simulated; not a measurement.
{"formula": "SrCaNi4Ge2", "space_group": "P-6m2", "property": "electric field gradients and quadrupole couplings", "method": {"name": "r²SCAN", "program": "our DFT code", "known_error": "In our tests on 74 crystals, 83 quadrupole couplings of various elements lay typically 10% from the measured ones, and within 25% four times in five, though small ones can be far off."}, "notes": ["The gradients are for atoms at rest. Vzz is the tensor's principal value of largest size. A coupling is the size of eQVzz/h, for the isotope's tabulated quadrupole moment Q (Stone, IAEA, INDC(NDS)-0833, 2021). A site's number counts its element's sites in the structure's order."], "caution": "Some of these results are doubtful; see the notes after them.", "structure": {"cell": {"a": 4.075, "c": 10.134}, "sites": [["Sr", "1a", 0, 0, 0], ["Ca", "1d", "1/3", "2/3", 0.5], ["Ni", "2g", 0, 0, 0.2938], ["Ni", "2h", "1/3", "2/3", 0.224], ["Ge", "2i", "2/3", "1/3", 0.259]], "relaxed_in": "r²SCAN", "starting_structure": "a calculated one from the Open Quantum Materials Database"}, "values": {"sites": {"Sr": {"Vzz_1e21_V_per_m2": -9.72, "asymmetry": 0.0, "isotope": "87Sr", "quadrupole_coupling_size_MHz": 71.7, "highest_NQR_line_MHz": 12.0}, "Ca": {"Vzz_1e21_V_per_m2": -3.58, "asymmetry": 0.0, "Vzz_axis": "along c (towards a neighbouring Ni)", "isotope": "43Ca", "quadrupole_coupling_size_MHz": 3.53, "highest_NQR_line_MHz": 0.756}, "Ni1": {"Vzz_1e21_V_per_m2": 3.23, "asymmetry": 0.0, "isotope": "61Ni", "quadrupole_coupling_size_MHz": 12.6, "highest_NQR_line_MHz": 6.32}, "Ni2": {"Vzz_1e21_V_per_m2": 3.89, "asymmetry": 0.0, "isotope": "61Ni", "quadrupole_coupling_size_MHz": 15.2, "highest_NQR_line_MHz": 7.62}, "Ge": {"Vzz_1e21_V_per_m2": 13.7, "asymmetry": 0.0, "isotope": "73Ge", "quadrupole_coupling_size_MHz": 65.1, "highest_NQR_line_MHz": 10.9}}}, "ground_state": {"method": "r²SCAN", "program": "our DFT code", "energy_above_hull_meV_per_atom": 4, "magnetic_order": "none"}, "notes_on_the_results": {"notes": ["The gradient at Ni1 and Ni2 is less sure than the known error says. In our repeats of gradients over 0.3 × 10²¹ V/m² that passed our other checks, our DFT code's and VASP's sizes differed by over a quarter at 17 of 48 sites of Ni and 12 of 44 of Ir, against 4% of all others.", "At Sr, Ni1, Ni2 and Ge, a coarser mesh of k-points may change the gradient by up to a quarter, or by 0.04 × 10²¹ V/m² where it is small."]}, "run_times": {"this_property": ["Our DFT code, r²SCAN single point with electric field gradients (8 atoms, 3,200 k-points): 19 s on 16 vCPUs (AMD EPYC).", "Our DFT code, r²SCAN single point with electric field gradients (8 atoms, 1,792 k-points): 31 s on 4 vCPUs (AMD EPYC).", "Together these used 7.1 vCPU-minutes."]}}